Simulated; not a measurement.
{"formula": "VBr3", "space_group": "C2/c", "property": "relaxed structure and formation energy", "method": {"name": "r²SCAN+U+rVV10 (U = 1 eV on V)", "program": "dft", "known_error": "On oxides and halides with a U in our tests, it missed measured formation enthalpies by 0.03 eV per atom and volumes by 2% on average. Its competing phases and elements may have used any of our builds. Put on one zero, their energies agreed within 0.13 meV per atom in nine of ten, but about one magnetic run in fifty ended in another state."}, "notes": ["A learned potential took the relaxation's first steps, and DFT finished it. No distortion of lower symmetry was looked for, except any that an order of spins or orbitals brings, so the crystal may be unstable against one.", "The hull is built from a list of measured and predicted phases of these elements, in the same method. Most of those were relaxed by a learned potential and then loosely by DFT, which in a few left the potential's cell as it was.", "The energies of the metals with a U, and of O₂, F₂ and Cl₂, each have a shift that is fitted to measured formation enthalpies.", "A label such as Br1 counts that element's sites, in the structure's order.", "The formation energy is relative to V's fitted energy and solid Br₂.", "Its gap is called direct or indirect in the zone of the magnetic cell, which is twice as large as the crystal's primitive cell and folds its bands.", "In our tests on five chlorides and bromides, the gap in r²SCAN with a U was up to 1.5 eV too narrow.", "r²SCAN+U+rVV10 can choose the wrong magnetic order, or give one to a crystal that really has none.", "With a U, an order of the d orbitals can distort a crystal far more than it really does."], "caution": "Some of these results are doubtful; see the notes after them.", "values": {"formation_energy_eV_per_atom": -1.018, "energy_above_hull_meV_per_atom": 30, "band_gap_eV": 1.42, "gap_is_direct": false, "least_direct_gap_eV": 1.44, "density_g_per_cm3": 4.27, "volume_Å3_per_atom": 28.29, "magnetic_order": "antiferromagnetic", "kind_of_order_is_decided_in_this_method": true, "net_moment_μB_per_formula_unit": 0.0, "dimensions_of_bonding": 1, "is_polar": false, "nearest_neighbours_Å": {"V–Br": 2.51}, "neighbours": {"V": "6 Br (2 at 2.51, 2 at 2.54 and 2 at 2.58 Å) and 2 V at 3.10 Å [VBr₆ octahedron, angles 86 to 94°]", "Br1": "2 V at 2.54 Å (75° apart)", "Br2": "2 V at 2.51 and 2.58 Å (75° apart)"}, "lowest_mixture_of_other_formulas": [{"formula": "V3Br8", "space_group": "R-3m", "share_of_atoms": 0.917, "formation_energy_eV_per_atom": -1.079, "structure_is_by_analogy": true}, {"formula": "Br2", "share_of_atoms": 0.083}], "energy_above_that_mixture_meV_per_atom": -28}, "measured": ["Measured on VBr3 (BiI3 type, R-3): density 4.2 g/cm³ (298 K, pycnometer).", "Measured on VBr3 (R-3): density 4.2 g/cm³ (293 K, pyknometry).", "Measured on VBr3 (R-3): density 4.41 g/cm³ (X-ray density).", "Measured on VBr3 (R-3): formation enthalpy -447.9 kJ/mol (298 K).", "Measured on VBr3 (R-3): formation enthalpy -107 kcal/mol (298 K).", "Measured on VBr3 (R-3): formation enthalpy -433.5 kJ/mol (298 K)."], "structure": {"cell": {"a": 11.264, "b": 6.489, "c": 6.193, "beta": 90.92}, "sites": [["V", "4a", 0, 0, 0], ["Br", "4e", 0, 0.31, 0.25], ["Br", "8f", 0.155, 0.1555, 0.7453]], "relaxed_in": "r²SCAN+U+rVV10 (U = 1 eV on V)", "before_relaxation": {"source": "a calculated one from the Alexandria database", "space_group": "P6_3/mcm", "cell": {"a": 7.172, "c": 6.198}, "sites": [["V", "2b", 0, 0, 0], ["Br", "6g", 0.2801, 0, 0.25]]}}, "notes_on_the_results": {"notes": ["The crystal's relaxation began in space group P6_3/mcm with 8 atoms in the primitive cell, and didn't keep that symmetry.", "Through its 6 Br, V shares faces with 2 V.", "The strongest bonds, judged by their lengths, form chains, and the shortest contact between those is Br–Br at 3.88 Å.", "The crystal lies 30 meV per atom above another structure of this formula, one built by analogy with a form of CrBr₃, in space group P-1. That structure has a formation energy of −1.048 eV per atom and 27.5 Å³ per atom, and is listed with 8 atoms in its primitive cell. On its own mesh of k-points, that structure's gap is 1.0 eV in r²SCAN+U+rVV10 (a full calculation may find another magnetic order, and a gap that differs by about 1 eV).", "Occupations of the d shells' natural orbitals, out of 1 for each spin, with U = 1 eV on V: V, majority 0.99, 0.97, 0.35, 0.29, 0.15 and minority 0.26, 0.24, 0.09 × 2, 0.06.", "The electrons with a U may settle in several states, and this is the lowest that a search found in this cell. The orbitals with a U have less symmetry than the starting structure, and the atoms were free to follow."]}, "run_times": {"relaxation_and_ground_state": ["The learned potential PET-OMat, first guess at the structure, which DFT may not use (8 atoms): 9 s on 4 vCPUs (AMD EPYC).", "r²SCAN+U+rVV10 single point, 2 runs (8 atoms, 4×4×4 k-mesh, spin-polarised): 45 s to 3.1 min each on 4 vCPUs (Intel Xeon).", "r²SCAN+U+rVV10 search for the lowest filling of the orbitals, 3 runs (spin-polarised, light settings): from 5.2 min to 6.0 min (both of those: 8 atoms, 12 k-points) on 4 vCPUs (Intel Xeon), summing to 17 min.", "r²SCAN+U+rVV10 single point, 18 runs: from 15 s (8 atoms, 90 k-points, spin-polarised, light settings) to 1.7 min (8 atoms, 150 k-points, spin-polarised, light settings) on 4 vCPUs (Intel Xeon), summing to 12 min.", "r²SCAN+U+rVV10 single point, 13 runs (spin-polarised): from 7 s (16 atoms, 48 k-points, light settings) to 2.1 min (32 atoms, 24 k-points, light settings) on 16 vCPUs, summing to 9.3 min.", "r²SCAN+U+rVV10 relaxation, 8 runs (spin-polarised): from 20 s (8 atoms, 90 k-points, 2 steps) to 2.2 min (32 atoms, 24 k-points, 6 steps) on 16 vCPUs (Intel Xeon), summing to 7.3 min.", "r²SCAN+U+rVV10 single point with band energies, 3 runs (16 atoms, 96 k-points, spin-polarised): from 19 s (bands at 46 k-points) to 63 s (bands at 107 k-points) on 16 vCPUs, summing to 1.8 min.", "Together these used 7.1 vCPU-hours."]}}